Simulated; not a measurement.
{"subject": "A step of wet etching: the Ge–Si bond of GeH(SiH₃)₂–SiH₃, attacked in water by water, with 3 further water molecules", "context": "The cluster is a free molecule that stands for one site of SiGe, with no lattice to hold it. The etchant is met in rinses and every aqueous bath. Clusters and etchants are crossed systematically, so this needn't be a workable etch, and one step's rate isn't a film's etch rate.", "cluster_smiles": "[SiH3][GeH:1]([SiH3])[SiH3:2]", "etchant_smiles": "[OH2:3]", "numbered_atoms": "1 is the centre, 2 leaves it, and 3 or an atom like it attacks. Protons on N, O, S and halogens are free to move, so the names are of the starting forms.", "total_charge": 0, "method": {"search": "A learned potential (OrbMol-v2), with a correction for the solvent that we fitted to DFT, searched at random for the complexes, intermediates and saddles, with protons passing directly or by way of the other molecules. It kept only paths on which the named etchant breaks the named bond, though a water may bind the centre too, and which leave the cluster's other bonds whole. So an attack by another of the molecules, on another bond or on a capping group may be faster. Most of that search ran on a quicker network that we taught to copy the potential, which then refined the lowest. All structures are closed shells, so no path by way of radicals, or of the solid's own electrons and holes, was searched.", "structures_and_vibrations": "B3LYP-D4 in PySCF, in a C-PCM continuum of water with SMD's radii (but at least 2 Å for metals), then converged the lowest candidates, followed each saddle downhill to both its ends by relaxations in short steps, and gave the vibrations, by differences of its forces. Its basis is def2-SVP on H to F, and def2-TZVP on heavier atoms without the main groups' f functions, with diffuse functions on N, chalcogens and halogens. Every structure, vibration and energy here is from DFT or beyond. ", "energies": "Final energies are single points by PySCF, in the def2-TZVPD basis with density fitting, in SMD's continuum of water at 25 °C, with SMD18's radii for Br and I and at least 2 Å for each metal. Elements past Kr have def2's scalar-relativistic core potentials, and there is no other relativity, no spin–orbit coupling and no counterpoise correction. The second continuum is C-PCM, with 1.2 times the van der Waals radii (1.32 Å for H, and at least 2.4 Å for metals) and no surface tensions. The values in a vacuum are on the same structures. There most ions with two or more negative charges don't bind their last electrons, which only the basis holds in. CCSD(T) is a composite estimate of its basis limit in a vacuum, with ωB97M-V's solvation energy added: Hartree–Fock in quadruple zeta, MP2's correlation extrapolated from triple and quadruple zeta (both by PySCF), and Psi4's DLPNO-CCSD(T) less its local MP2 in triple zeta, with its normal cut-offs, but for a tight one on pairs and looser ones on triples. The bases are jun-cc-pV(n+d)Z for H, B to F and Al to Cl, cc-pwCVnZ for the d block, and aug-cc-pwCVnZ less its highest diffuse shell for the heavier p block, with core potentials from Cu on. The d block's outer cores and the heavier p block's d shells are correlated, and other cores are frozen. On 14 small reactions of ours, the local approximation was 0.014 eV (0.6% of their mean size) from canonical CCSD(T) on average, and at most 0.04 eV (3%), and bound every complex a little too weakly.", "charges_and_bond_orders": "Charges, Wiberg's bond orders (both in intrinsic atomic orbitals) and frontier levels are ωB97M-V's in SMD. Atoms are numbered by their lines in that point's own structure, and angles are in degrees.", "free_energies": "A free energy adds to each method's energy the zero-point and thermal terms of a rigid rotor and harmonic oscillator, with Grimme's free-rotor entropy for soft modes, at 1 mol/L. Each state is the lowest arrangement that was found for it, with no symmetry number or entropy of conformers, so values are for one bond. Changes of conformer and of hydrogen bonds, the moves of protons away from an intermediate's centre or within the reactants' and products' complexes, and a metal's uptake of water are all taken to be fast.", "barriers_and_rates": "The barrier is the largest rise in free energy along the path, from the separate reactants, their complex, or any intermediate that is reached before that rise's top. B3LYP-D4, with estimated thermal terms, judges which minima off the path are so reached. But where such a minimum seemed deep enough to raise the barrier, and its way in lay within about 30 kJ/mol of that top, ωB97M-V at 25 °C settles it for all methods. Every method's barrier is along the path that is lowest by ωB97M-V, which needn't be its own lowest. Rates are Eyring's, with no tunnelling or recrossing. The continuum is that of pure water at 25 °C at every temperature, which is a rough stand-in for a hot or concentrated bath, and its own entropy is counted in the energy. Bringing molecules together costs a gas's entropy here, so a barrier from the separate reactants probably grows too fast with temperature, by roughly 15 kJ/mol in 100 K, and these rates give no reliable activation energy."}, "known_errors": "These calculations missed their check against measurements, in every method. On 31 measured rates of molecules in water, ωB97M-V's barriers are 13 kJ/mol (17%) off on average, which is over a hundredfold in rate. It orders 49 of 53 clearly different pairs of molecules' rates rightly, but its differences are about as far off as the measured ones are large. Against 19 etch rates of Si, Ge and their compounds, each taken as one site's barrier, it's 27 kJ/mol (30%) off, and orders only 16 of 21 clear pairs rightly, so it doesn't predict selectivities. Its 22 activation energies are 30 kJ/mol (51%) too low on average. No molecule tested an oxidation, fluoride's attack on Si, or any bond of Si or Ge but Si–O, and nothing tested HfO₂, ZrO₂, a low-k film or any III–V compound but AlN. For bonds of Ge, ωB97M-V rightly makes SiGe slower than Si in TMAH, but with a barrier 40 kJ/mol (46%) too high. That of Ge in H₂O₂ is 57 (83%) too high, which wrongly makes it slower than Si there, though it really etches far faster. In our own tests, three new searches in place of the one, with an earlier and less thorough way of following them up, moved 102 barriers by 4 kJ/mol (6%) on average, 13 of them by over 10, and by at most 26. Converging and vibrating the structures again in a triple-zeta basis on every atom moved 21 smaller cases' barriers by 1.2 kJ/mol (1.4%) on average, and by at most 4. The forces leave out the grid's response. Adding it, on a finer grid, moved 34 structures' free energies by 0.3 kJ/mol on average (0.4% of a typical barrier), and by at most 3.", "separate_reactants": {"about": "The zero of every level is the cluster alone at 1 mol/L, and the etchant together with its waters at 13.8 mol/L, which is pure water's 55.3 shared among such clusters, each in the continuum.", "cluster": {"centre": "Ge2", "centre's_charge": -0.13, "centre's_neighbours": [{"atoms": "Ge2–Si4", "group": "SiH₃, which leaves", "length_ang": 2.391, "bond_order": 0.99, "charge": 0.45}, {"atoms": "Ge2–Si1", "group": "SiH₃", "length_ang": 2.391, "bond_order": 0.99, "charge": 0.45, "angle_from_the_leaving_atom": 110}, {"atoms": "Ge2–Si3", "group": "SiH₃", "length_ang": 2.391, "bond_order": 0.99, "charge": 0.45, "angle_from_the_leaving_atom": 110}, {"atoms": "Ge2–H8", "group": "H", "length_ang": 1.547, "bond_order": 0.97, "charge": -0.05, "angle_from_the_leaving_atom": 108}], "highest_filled_eV": -9.609, "lowest_empty_eV": 1.008}, "etchant_with_its_waters": {"molecules": "4 H₂O", "highest_filled_eV": -11.552}}, "mechanism": "direct: no adduct of the new group was found to lie on the path", "lowest_path_found": [{"point": "the reactants' complex", "molecules": "GeSi₃H₁₀ + 4 H₂O", "free_energy_at_25_C_kJ_per_mol": {"ωB97M-V": 21.2, "PBE0-D3(BJ)": 21.1, "r²SCAN-D4": 21.0, "LC-ωPBE-D3(BJ)": 20.4, "ωB97M-V in C-PCM": 27.5}, "energy_without_thermal_terms_by_ωB97M-V_kJ_per_mol": -20.0, "centre": "Ge2", "centre's_charge": -0.13, "centre's_neighbours": [{"atoms": "Ge2–Si4", "group": "SiH₃, which leaves", "length_ang": 2.391, "bond_order": 0.99, "charge": 0.44}, {"atoms": "Ge2–Si1", "group": "SiH₃", "length_ang": 2.391, "bond_order": 0.99, "charge": 0.44, "angle_from_the_leaving_atom": 110}, {"atoms": "Ge2–Si3", "group": "SiH₃", "length_ang": 2.392, "bond_order": 0.99, "charge": 0.45, "angle_from_the_leaving_atom": 110}, {"atoms": "Ge2–H12", "group": "H", "length_ang": 1.542, "bond_order": 0.96, "charge": -0.05, "angle_from_the_leaving_atom": 109}]}, {"point": "saddle 1", "what": "Between the two ends of its descents, Ge2–O7 forms, Ge2–Si4 breaks, H19 moves from O5 to O8, H22 moves from O6 to O5, H23 moves from O7 to O6 and H26 moves from O8 to Si4.", "unstable_mode_per_cm": "371i", "that_mode_mostly_changes": ["O5–H19", "O8–H19"], "free_energy_at_25_C_kJ_per_mol": {"ωB97M-V": 200.9, "PBE0-D3(BJ)": 192.9, "r²SCAN-D4": 190.4, "LC-ωPBE-D3(BJ)": 205.8, "ωB97M-V in C-PCM": 215.4}, "energy_without_thermal_terms_by_ωB97M-V_kJ_per_mol": 165.8, "centre": "Ge2", "centre's_charge": 0.42, "centre's_neighbours": [{"atoms": "Ge2–Si4", "group": "SiH₃, which leaves", "length_ang": 3.399, "bond_order": 0.14, "charge": -0.21}, {"atoms": "Ge2–Si1", "group": "SiH₃", "length_ang": 2.391, "bond_order": 0.97, "charge": 0.41, "angle_from_the_leaving_atom": 73}, {"atoms": "Ge2–Si3", "group": "SiH₃", "length_ang": 2.4, "bond_order": 0.97, "charge": 0.43, "angle_from_the_leaving_atom": 79}, {"atoms": "Ge2–O7", "group": "OH", "length_ang": 1.898, "bond_order": 0.62, "charge": -0.86, "hydrogen_bonds_accepted": 1, "angle_from_the_leaving_atom": 176}, {"atoms": "Ge2–H12", "group": "H", "length_ang": 1.534, "bond_order": 0.95, "charge": -0.08, "angle_from_the_leaving_atom": 83}], "other_changing_bonds": [{"atoms": "Si4–H26", "length_ang": 2.245, "bond_order": 0.19}, {"atoms": "O5–H19", "length_ang": 1.268, "bond_order": 0.37}, {"atoms": "O6–H22", "length_ang": 1.614, "bond_order": 0.15}, {"atoms": "O8–H19", "length_ang": 1.158, "bond_order": 0.47}, {"atoms": "O8–H26", "length_ang": 1.033, "bond_order": 0.66}], "other_imaginary_modes_counted_as_real_per_cm": ["2i"]}, {"point": "the products' complex", "molecules": "GeSi₂H₈O + SiH₄ + 3 H₂O", "free_energy_at_25_C_kJ_per_mol": {"ωB97M-V": 33.3, "PBE0-D3(BJ)": 45.8, "r²SCAN-D4": 38.4, "LC-ωPBE-D3(BJ)": 38.8, "ωB97M-V in C-PCM": 42.2}, "energy_without_thermal_terms_by_ωB97M-V_kJ_per_mol": -3.4, "centre": "Ge2", "centre's_charge": 0.48, "centre's_neighbours": [{"atoms": "Ge2–Si4", "group": "SiH₄, which leaves", "length_ang": 4.725, "bond_order": 0, "charge": 0.57}, {"atoms": "Ge2–Si1", "group": "SiH₃", "length_ang": 2.404, "bond_order": 0.96, "charge": 0.4}, {"atoms": "Ge2–Si3", "group": "SiH₃", "length_ang": 2.401, "bond_order": 0.97, "charge": 0.42}, {"atoms": "Ge2–O5", "group": "OH", "length_ang": 1.844, "bond_order": 0.73, "charge": -0.86, "hydrogen_bonds_accepted": 1}, {"atoms": "Ge2–H12", "group": "H", "length_ang": 1.544, "bond_order": 0.95, "charge": -0.07}]}], "barrier": {"at_25_C_kJ_per_mol": {"ωB97M-V": 200.9, "PBE0-D3(BJ)": 192.9, "r²SCAN-D4": 190.4, "LC-ωPBE-D3(BJ)": 205.8, "ωB97M-V in C-PCM": 215.4}, "range_over_the_methods_kJ_per_mol": 25.0, "that_range_as_percent_of_ωB97M-V's_barrier": 12, "by_ωB97M-V_it_runs": "from the separate reactants to saddle 1", "its_parts_by_ωB97M-V_kJ_per_mol": {"energy_in_a_vacuum": 225.0, "the_continuum": -59.2, "zero_point_energy": -8.5, "thermal_enthalpy": -1.5, "minus_T_times_entropy": 45.2}, "the_same_rise_by_the_structures'_B3LYP-D4_kJ_per_mol": 207.9}, "rates": [{"celsius": 25, "barrier_by_ωB97M-V_kJ_per_mol": 200.9, "log10_of_the_rate_per_second_in_pure_water": {"ωB97M-V": -22.4, "PBE0-D3(BJ)": -21.0, "r²SCAN-D4": -20.6, "LC-ωPBE-D3(BJ)": -23.3, "ωB97M-V in C-PCM": -24.9}}, {"celsius": 80, "barrier_by_ωB97M-V_kJ_per_mol": 209.5, "log10_of_the_rate_per_second_in_pure_water": {"ωB97M-V": -18.1, "PBE0-D3(BJ)": -16.9, "r²SCAN-D4": -16.6, "LC-ωPBE-D3(BJ)": -18.8, "ωB97M-V in C-PCM": -20.3}}, {"celsius": 160, "barrier_by_ωB97M-V_kJ_per_mol": 221.9, "log10_of_the_rate_per_second_in_pure_water": {"ωB97M-V": -13.8, "PBE0-D3(BJ)": -12.8, "r²SCAN-D4": -12.5, "LC-ωPBE-D3(BJ)": -14.4, "ωB97M-V in C-PCM": -15.5}}], "another_path": {"mechanism": "direct: no adduct of the new group was found to lie on the path", "points": ["the reactants' complex", {"point": "held point 1", "what": "No lower saddle was found for this part, in which Ge2–O6 forms, Ge2–Si4 breaks and H22 moves from O6 to O5. In its place this is the structure relaxed with Ge2–Si4 held apart, from which DFT falls to the bonded side when it's let go.", "force_left_on_that_bond_eV_per_ang": 0.1, "free_energy_at_25_C_kJ_per_mol": {"ωB97M-V": 208.0, "PBE0-D3(BJ)": 205.3, "r²SCAN-D4": 205.0, "LC-ωPBE-D3(BJ)": 216.8, "ωB97M-V in C-PCM": 223.7}, "energy_without_thermal_terms_by_ωB97M-V_kJ_per_mol": 168.6, "centre": "Ge2", "centre's_charge": 0.46, "centre's_neighbours": [{"atoms": "Ge2–Si4", "group": "SiH₃, which leaves", "length_ang": 3.907, "bond_order": 0, "charge": -0.29}, {"atoms": "Ge2–Si1", "group": "SiH₃", "length_ang": 2.397, "bond_order": 0.97, "charge": 0.42, "angle_from_the_leaving_atom": 68}, {"atoms": "Ge2–Si3", "group": "SiH₃", "length_ang": 2.395, "bond_order": 0.98, "charge": 0.44, "angle_from_the_leaving_atom": 69}, {"atoms": "Ge2–O6", "group": "OH", "length_ang": 1.893, "bond_order": 0.65, "charge": -0.79, "hydrogen_bonds_accepted": 1, "angle_from_the_leaving_atom": 154}, {"atoms": "Ge2–H12", "group": "H", "length_ang": 1.547, "bond_order": 0.95, "charge": -0.07, "angle_from_the_leaving_atom": 103}]}, {"point": "intermediate 1", "what": "an intermediate with the bond broken and a new group on the centre", "molecules": "GeSi₂H₈O + SiH₃⁻ + H₃O⁺ + 2 H₂O", "free_energy_at_25_C_kJ_per_mol": {"ωB97M-V": 193.8, "PBE0-D3(BJ)": 186.6, "r²SCAN-D4": 185.2, "LC-ωPBE-D3(BJ)": 202.5, "ωB97M-V in C-PCM": 211.4}, "energy_without_thermal_terms_by_ωB97M-V_kJ_per_mol": 155.7, "centre": "Ge2", "centre's_charge": 0.45, "centre's_neighbours": [{"atoms": "Ge2–Si4", "group": "SiH₃, which leaves", "length_ang": 4.036, "bond_order": 0.03, "charge": -0.25}, {"atoms": "Ge2–Si1", "group": "SiH₃", "length_ang": 2.397, "bond_order": 0.97, "charge": 0.44, "angle_from_the_leaving_atom": 89}, {"atoms": "Ge2–Si3", "group": "SiH₃", "length_ang": 2.402, "bond_order": 0.97, "charge": 0.4, "angle_from_the_leaving_atom": 72}, {"atoms": "Ge2–O6", "group": "OH", "length_ang": 1.864, "bond_order": 0.69, "charge": -0.81, "hydrogen_bonds_accepted": 1, "angle_from_the_leaving_atom": 52}, {"atoms": "Ge2–H12", "group": "H", "length_ang": 1.543, "bond_order": 0.95, "charge": -0.07, "angle_from_the_leaving_atom": 151}]}, {"point": "saddle 2", "what": "Between the two ends of its descents, H20 moves from O5 to O7 and H24 moves from O7 to Si4.", "unstable_mode_per_cm": "543i", "that_mode_mostly_changes": ["O7–H20", "O5–H20"], "free_energy_at_25_C_kJ_per_mol": {"ωB97M-V": 185.1, "PBE0-D3(BJ)": 177.1, "r²SCAN-D4": 175.0, "LC-ωPBE-D3(BJ)": 192.5, "ωB97M-V in C-PCM": 200.6}, "energy_without_thermal_terms_by_ωB97M-V_kJ_per_mol": 157.4, "note": "By ωB97M-V, with the thermal terms, it lies under a neighbouring minimum, and so is no barrier from that side.", "centre": "Ge2", "centre's_charge": 0.44, "centre's_neighbours": [{"atoms": "Ge2–Si4", "group": "SiH₃, which leaves", "length_ang": 4.025, "bond_order": 0.03, "charge": -0.23}, {"atoms": "Ge2–Si1", "group": "SiH₃", "length_ang": 2.4, "bond_order": 0.97, "charge": 0.41, "angle_from_the_leaving_atom": 74}, {"atoms": "Ge2–Si3", "group": "SiH₃", "length_ang": 2.397, "bond_order": 0.98, "charge": 0.45, "angle_from_the_leaving_atom": 86}, {"atoms": "Ge2–O7", "group": "OH", "length_ang": 1.88, "bond_order": 0.66, "charge": -0.77, "hydrogen_bonds_accepted": 1, "angle_from_the_leaving_atom": 52}, {"atoms": "Ge2–H12", "group": "H", "length_ang": 1.541, "bond_order": 0.95, "charge": -0.06, "angle_from_the_leaving_atom": 151}], "other_changing_bonds": [{"atoms": "O5–H20", "length_ang": 1.169, "bond_order": 0.46}, {"atoms": "O7–H20", "length_ang": 1.256, "bond_order": 0.38}, {"atoms": "O7–H24", "length_ang": 1.035, "bond_order": 0.65}], "other_imaginary_modes_counted_as_real_per_cm": ["12i"]}, "the products' complex"], "barrier_at_25_C_kJ_per_mol": {"ωB97M-V": 208.0, "PBE0-D3(BJ)": 205.3, "r²SCAN-D4": 205.0, "LC-ωPBE-D3(BJ)": 216.8, "ωB97M-V in C-PCM": 223.7}}, "net_reaction": {"about": "That bond's reaction with the neutral reagent, between separate molecules in the continuum with no explicit water, each at 1 mol/L but for water, which is pure. Against eight measured equilibria, ωB97M-V's net reactions are 28 kJ/mol (109%) too favourable for the four in which HF replaces a borate's OH, and 6 (47%) off on average for the rest.", "smiles": "O + [SiH3][GeH]([SiH3])[SiH3] >> [OH][GeH]([SiH3])[SiH3] + [SiH4]", "free_energy_at_25_C_kJ_per_mol": {"ωB97M-V": 6.5, "PBE0-D3(BJ)": 21.6, "r²SCAN-D4": 10.5, "LC-ωPBE-D3(BJ)": 16.8, "CCSD(T)": 15.1, "ωB97M-V in C-PCM": 6.5}, "energy_without_thermal_terms_by_ωB97M-V_kJ_per_mol": 24.3}, "other_saddles_or_held_points": {"about": "These are the structures' own B3LYP-D4 energies, with no thermal terms, above the reactants' complex. None is on the paths above.", "list": [{"between": ["the products' complex", "an intermediate with the bond broken and a new group on the centre"], "is_a_saddle": true, "energy_kJ_per_mol": 175.2, "changing_bonds_ang": ["Si–H 1.92", "O–H 1.12", "O–H 1.33", "O–H 1.17"]}, {"between": ["the reactants' complex", "an intermediate with the bond broken and a new group on the centre"], "is_a_saddle": true, "energy_kJ_per_mol": 189.3, "changing_bonds_ang": ["Ge–Si 3.06", "Ge–O 2.00"]}]}, "starts_in_the_search": 8138, "series": ["Ge–SiH₃, with H or SiH₃ on the centre, in which what changes is the number of SiH₃ groups on the centre", "GeH–SiH₃, with SiH₃ or GeH₃ on the centre, in which what changes is the number of GeH₃ groups on the centre", "MH with three M′H₃ groups, one of which leaves, in which what changes is the elements M and M′", "GeH(SiH₃)₂–SiH₃ with each etchant"], "structures_ang": {"the separate cluster": ["Si 1.517 1.681 0.146", "Ge -0.335 0.299 -0.470", "Si 0.434 -1.801 -1.315", "Si -1.781 -0.033 1.405", "H 1.044 3.000 0.644", "H 2.298 1.022 1.225", "H 2.415 1.908 -1.017", "H -1.134 1.016 -1.584", "H 1.203 -2.516 -0.263", "H -0.711 -2.656 -1.726", "H 1.320 -1.600 -2.492", "H -2.950 -0.870 1.029", "H -2.279 1.270 1.921", "H -1.041 -0.719 2.496"], "the reactants' complex": ["Si 1.747 1.914 0.636", "Ge -0.206 1.260 -0.580", "Si -1.564 3.184 -0.995", "Si 0.404 0.236 -2.653", "O -1.966 -1.992 1.844", "O -0.830 -2.803 -0.531", "O 0.477 -1.040 2.670", "O 1.650 -2.156 0.455", "H 2.417 3.033 -0.078", "H 2.712 0.790 0.750", "H 1.389 2.377 2.002", "H -1.021 0.256 0.259", "H -2.796 2.816 -1.742", "H -1.965 3.835 0.281", "H -0.804 4.172 -1.806", "H 1.387 -0.857 -2.435", "H 1.025 1.252 -3.545", "H -0.789 -0.325 -3.338", "H -1.134 -1.612 2.223", "H -2.544 -1.228 1.697", "H -0.975 -3.755 -0.636", "H -1.326 -2.553 0.289", "H 0.992 -1.409 1.909", "H 0.844 -1.469 3.457", "H 2.069 -1.514 -0.137", "H 0.806 -2.411 0.006"], "saddle 1": ["Si 1.519 -0.635 -0.984", "Ge 0.530 0.460 0.898", "Si 1.224 2.711 1.356", "Si -0.569 2.083 -1.879", "O -1.698 -2.564 -0.205", "O -0.364 -2.766 2.045", "O 1.113 -0.551 2.394", "O -2.469 -0.401 -0.979", "H 2.582 -1.558 -0.487", "H 2.166 0.349 -1.888", "H 0.540 -1.443 -1.750", "H -0.970 0.234 1.124", "H 1.571 2.804 2.801", "H 2.431 3.062 0.566", "H 0.148 3.692 1.070", "H -1.554 3.240 -1.902", "H -0.427 1.850 -3.374", "H 0.706 2.869 -1.652", "H -2.048 -1.411 -0.599", "H -1.142 -2.972 -0.888", "H 0.195 -3.558 2.026", "H -1.160 -2.593 0.653", "H 0.256 -2.005 2.225", "H 2.076 -0.662 2.408", "H -2.914 -0.551 -1.832", "H -1.742 0.315 -1.148"], "the products' complex": ["Si -0.291 -1.882 0.536", "Ge 0.582 -0.985 -1.516", "Si 2.715 0.115 -1.422", "Si 2.143 0.658 2.630", "O -0.630 0.253 -2.147", "O -3.195 0.930 0.614", "O -3.212 -0.512 -1.727", "O -0.912 2.214 -0.233", "H -1.580 -2.572 0.270", "H 0.671 -2.857 1.111", "H -0.525 -0.793 1.517", "H 0.561 -2.055 -2.628", "H 3.747 -0.809 -0.888", "H 3.106 0.549 -2.788", "H 2.630 1.311 -0.545", "H 1.602 0.186 3.929", "H 2.387 -0.508 1.747", "H 3.419 1.381 2.853", "H -0.682 1.015 -1.517", "H -3.022 0.334 1.358", "H -3.266 0.338 -0.177", "H -1.711 1.795 0.174", "H -2.273 -0.296 -1.963", "H -3.224 -1.473 -1.597", "H -0.205 2.095 0.421", "H 1.165 1.568 1.989"], "held point 1": ["Si 1.315 -1.650 0.869", "Ge 1.707 0.566 0.046", "Si 0.262 1.745 -1.455", "Si 0.294 -1.821 -2.705", "O -0.731 1.946 2.443", "O 1.566 1.673 1.575", "O -2.279 -1.137 -0.647", "O -2.196 0.015 1.775", "H -0.121 -1.926 1.083", "H 2.008 -1.723 2.188", "H 1.920 -2.663 -0.028", "H 3.188 0.737 -0.368", "H 0.559 1.386 -2.861", "H 0.552 3.194 -1.265", "H -1.165 1.507 -1.142", "H 1.742 -1.333 -2.724", "H -0.027 -1.494 -4.162", "H 0.598 -3.306 -2.896", "H -1.324 1.136 2.135", "H -0.729 1.959 3.416", "H 2.188 1.424 2.278", "H 0.284 1.816 2.104", "H -1.454 -1.294 -1.202", "H -2.869 -0.639 -1.234", "H -2.165 -0.371 0.853", "H -3.124 0.253 1.925"], "intermediate 1": ["Si -2.490 2.740 -0.422", "Ge -1.577 0.526 -0.520", "Si -1.103 -0.498 1.600", "Si 1.943 1.969 0.827", "O 1.108 -1.573 -1.710", "O 0.031 0.653 -1.454", "O -0.884 -3.207 -1.261", "O 2.846 -1.570 0.231", "H -2.419 3.377 -1.762", "H -3.910 2.672 0.013", "H -1.722 3.556 0.550", "H -2.387 -0.408 -1.444", "H -2.305 -1.241 2.066", "H 0.027 -1.450 1.462", "H -0.761 0.532 2.611", "H 3.106 2.925 0.594", "H 2.761 0.866 1.513", "H 1.403 2.602 2.101", "H 1.780 -1.618 -0.948", "H 0.373 -2.242 -1.514", "H 0.678 1.151 -0.841", "H 0.650 -0.607 -1.638", "H -1.682 -2.651 -1.285", "H -0.874 -3.584 -0.366", "H 2.772 -0.700 0.675", "H 2.636 -2.218 0.923"], "saddle 2": ["Si -1.242 1.134 -1.138", "Ge -0.100 1.438 0.951", "Si 1.572 3.155 1.007", "Si 2.434 -0.569 -1.447", "O -0.645 -2.093 1.348", "O -0.332 -3.020 -1.120", "O 0.820 -0.162 1.307", "O -3.033 -0.970 1.694", "H -0.341 1.474 -2.267", "H -2.427 2.032 -1.180", "H -1.692 -0.273 -1.268", "H -1.063 1.491 2.153", "H 2.322 3.167 -0.273", "H 0.911 4.472 1.200", "H 2.509 2.902 2.130", "H 2.590 0.547 -2.467", "H 1.692 -1.553 -2.358", "H 3.816 -1.191 -1.586", "H -0.582 -2.471 0.418", "H 0.068 -1.167 1.353", "H 0.358 -2.457 -1.527", "H -1.571 -1.721 1.449", "H -1.118 -2.879 -1.671", "H 1.439 -0.329 0.494", "H -3.547 -0.912 0.873", "H -2.837 -0.046 1.925"]}, "run_times": ["search by a learned potential (OrbMol-v2) plus a model of solvation (26 atoms): 727 s on 32 vCPUs (AMD EPYC).", "convergence of saddles, with the descents to their ends, by B3LYP-D4 in C-PCM water, in PySCF, 5 runs (26 atoms): 316 to 1,014 s each on 8 vCPUs (AMD EPYC, Intel Xeon).", "relaxation of the lowest candidates by B3LYP-D4 in C-PCM water, in PySCF, 3 runs (26 atoms): 332 to 492 s each on 8 vCPUs (AMD EPYC).", "vibrations by B3LYP-D4 in C-PCM water, in PySCF, 7 runs (14 to 26 atoms): 105 to 1,310 s each on 16 vCPUs (AMD EPYC, Intel Xeon).", "search by a learned potential (OrbMol-v2) plus a model of solvation, 3 runs (12 to 14 atoms): 15 to 287 s each on 16 vCPUs (AMD EPYC).", "relaxation of the lowest candidates by B3LYP-D4 in C-PCM water, in PySCF, 5 runs (3 to 14 atoms): 15 to 133 s each on 4 vCPUs (AMD EPYC).", "vibrations by B3LYP-D4 in C-PCM water, in PySCF, 4 runs (3 to 12 atoms): 7 to 249 s each on 4 vCPUs (AMD EPYC, Intel Xeon).", "search by a learned potential (OrbMol-v2) plus a model of solvation, 2 runs (3 to 5 atoms): 10 to 16 s each on 4 vCPUs (AMD EPYC).", "def2-TZVPD single points in PySCF, in four functionals in SMD water, and in ωB97M-V also in C-PCM and a vacuum, 11 runs (3 to 26 atoms): 18 to 866 s each on 4 vCPUs (AMD EPYC, Intel Xeon)."]}